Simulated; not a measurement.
{"formula": "Ba2SrPt9", "space_group": "R-3m", "property": "optical response and colour of a metal", "method": {"name": "r²SCAN", "program": "dft", "known_error": "In our tests on 21 metals, its reflectance near 633 nm missed the measured one by 4 percentage points in the median, but by 19 to 28 in copper, TiN and AuAl₂, and in an earlier test by 38 in VN."}, "notes": ["The spectrum is that of independent particles, without local fields or spin–orbit coupling. The free electrons' damping isn't calculated, but taken as 0.1 eV. The transitions between bands are smeared by 0.1 eV, and their lifetimes, which would smooth peaks and dips, are left out.", "A reflectance is a flat surface's at normal incidence, and the colour is that of its mirror reflection in daylight. They and ε are means over polarisations. The film is free-standing and has that mean ε, and the sunlight is AM1.5G. The sphere is far smaller than the wavelength, and a value for a range is a mean over photon energy.", "The lowest plasmon is taken as the first energy at which ε₁ rises through zero with an ε₂ under 2, or under 5 if that zero is sharp."], "values": {"unscreened_plasma_energy_of_free_electrons_eV": 2.97, "least_unscreened_plasma_energy_over_polarisations_eV": 2.36, "polarisation_of_plasmon_and_onset": "across c", "lowest_plasmon_eV": null, "interband_onset_eV": null, "reflectance_percent": {"450 nm": 52, "550 nm": 56, "633 nm": 60, "650 nm": 60}, "permittivity_at_633_nm": {"ε1": -5.0, "ε2": 23}, "interband_ε2": {"0.5 eV": 50, "0.75 eV": 34, "1 eV": 40, "1.25 eV": 34, "1.5 eV": 34, "2 eV": 23, "3 eV": 12, "5 eV": 6.0}, "plasmonic_quality_−ε1/ε2_at_633_nm": 0.21, "colour_CIELAB": {"L*": 80, "a*": 1, "b*": 4, "C*": 5}, "sunlight_absorbed_by_an_opaque_piece_percent": 41, "daylight_through_a_10_nm_film_percent": 23, "width_of_hyperbolic_range_eV": 0.0, "absorption_of_a_small_sphere_in_water_um2_per_um3": {"400 to 700 nm": 17, "700 to 1350 nm": 4.2}, "mean_interband_ε2_from_800_to_2500_nm": 36}, "structure": {"cell": {"a": 5.55, "c": 27.014}, "sites": [["Ba", "6c", 0, 0, 0.1407], ["Sr", "3a", 0, 0, 0], ["Pt", "3b", 0, 0, 0.5], ["Pt", "6c", 0, 0, 0.332], ["Pt", "18h", 0.1663, 0.8337, 0.253]], "relaxed_in": "r²SCAN", "starting_structure": "a calculated one from the Alexandria database"}, "ground_state": {"method": "r²SCAN", "program": "dft", "energy_above_hull_meV_per_atom": 26, "magnetic_order": "none"}, "notes_on_the_results": {"notes": ["The free electrons' plasma energy is 2.97 eV (3.2 across c and 2.4 along c). The plasmon is given for light polarised across c, where the crystal conducts best. That polarisation's ε₁ first rises through zero at 0.72 eV, but with an ε₂ of 32 that is too damped to count as a plasmon. That polarisation has no plasmon up to 24 eV.", "For light polarised across c, the ε₂ of the transitions between bands is already over 1 at 0.3 eV, the lowest energy that is looked at, so no onset is given.", "At 633 nm, by axis, ε is −2.5 + 20i across c and −9.9 + 30i along c. Depending on the polarisation, it reflects 56% across c and 66% along c, a contrast of 10 points.", "The absorption of a small sphere of it in water has no strong, clear peak between 0.5 and 5 eV, but rises to 76 μm² per μm³ by 5 eV. The sphere's plasmon needs ε₁ near −3.5 and a small ε₂.", "From 1.13 eV to 1.63 eV, ε₁ is negative for one polarisation and positive for another, and that is the widest of several such stretches. But to count as hyperbolic it has to be larger in size than ε₂ in both, and no such range is 0.05 eV wide. Within that stretch it comes nearest at 1.58 eV, where ε is −5.1 + 24i across c and 12 + 59i along c."]}, "run_times": {"this_property": ["r²SCAN single point with independent-particle optics (12 atoms, 256 k-points, 227 bands, k·p interpolation between the k-points): 2.0 min on 4 vCPUs (AMD EPYC)."]}}